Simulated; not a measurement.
{"formula": "K2CaYbSb2", "space_group": "P-4m2", "property": "Bader charges", "method": {"name": "r²SCAN+rVV10, with Bader's analysis of the density", "program": "our DFT code", "known_error": "In our tests on over 100 crystals, our DFT code's and VASP's mean charges of an element differed by 0.01 e in the median, and by about 0.3 e at most, in perchlorates, where our DFT code's match a calculation with all the electrons."}, "notes": ["A Bader charge is not an oxidation state: in a salt it's usually smaller, and in an alloy it also counts how the atoms share the space.", "Our own script averages the atoms' charges, and gives any maximum of the density on a bond between two like atoms of a non-metal or metalloid to those atoms.", "The values leave out spin–orbit coupling.", "The remaining notes are on the crystal's structure and ground state.", "r²SCAN binds trivalent Yb too weakly, by about 0.6 eV for each Yb atom beyond its usual error, and divalent YbCl₂ by 0.4, in our tests against measurement.", "r²SCAN puts ytterbium's filled 4f states too high, so the real gap may be much wider than r²SCAN's.", "With spin–orbit coupling a gap in r²SCAN+rVV10 is usually too narrow, so it needn't be nearer the real one than the gap without."], "values": {"mean_charges_e": {"K": 0.76, "Ca": 1.35, "Yb": 1.25, "Sb": -2.06}, "mean_basin_volumes_Å3": {"K": 26.7, "Ca": 16.4, "Yb": 21.9, "Sb": 67.8}}, "structure": {"cell": {"a": 5.25, "c": 8.254}, "sites": [["K", "2g", 0, 0.5, 0.3665], ["Ca", "1a", 0, 0, 0], ["Yb", "1b", 0.5, 0.5, 0], ["Sb", "2g", 0, 0.5, 0.7938]], "relaxed_in": "r²SCAN+rVV10", "starting_structure": "a calculated one from the Open Quantum Materials Database"}, "ground_state": {"method": "r²SCAN+rVV10", "program": "our DFT code", "energy_above_hull_meV_per_atom": 18, "magnetic_order": "none"}, "notes_on_the_results": {"notes": ["The remaining notes are on the crystal's structure and ground state.", "Spin–orbit coupling takes the ground state's density of states at the Fermi level from 0.00 to 6.80 per eV per atom."]}, "run_times": {"this_property": ["Our DFT code, r²SCAN+rVV10 single point with Bader charges (6 atoms, 150 k-points): 35 s on 4 vCPUs (Intel Xeon)."]}}